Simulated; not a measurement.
{"formula": "CsNiMnCl6", "space_group": "C2", "property": "magnetic ground state among collinear orders", "method": {"name": "r²SCAN+U+rVV10 (U = 2.4 eV on Ni and 1.7 eV on Mn)", "program": "dft", "known_error": "On oxides and halides with a U in our tests, it told rightly whether a magnet has a net moment or is an antiferromagnet in 158 of 184, missed measured ordered moments by 0.3 μB on average, and gave an order to 10 of 11 that really have none. Its competing phases and elements may have used any of our builds. Put on one zero, their energies agreed within 0.13 meV per atom in nine of ten, but about one magnetic run in fifty ended in another state."}, "notes": ["The moments are spins alone, and a site's is that within a sphere whose radius is about 0.4 of its atom's shortest bond.", "A label such as Cl3 counts that element's sites, in the structure's order.", "In our tests on five chlorides and bromides, the gap in r²SCAN with a U was up to 1.5 eV too narrow."], "caution": "Some of these results are doubtful; see the notes after them.", "structure": {"cell": {"a": 6.338, "b": 10.5, "c": 7.839, "beta": 92.03}, "sites": [["Cs", "2a", 0, 0, 0], ["Ni", "2b", 0, 0.664, 0.5], ["Mn", "2b", 0, 0.3238, 0.5], ["Cl", "4c", 0.1333, 0.4865, 0.6722], ["Cl", "4c", 0.1773, 0.8058, 0.6874], ["Cl", "4c", 0.1813, 0.1723, 0.6652]], "relaxed_in": "r²SCAN+U+rVV10 (U = 2.4 eV on Ni and 1.7 eV on Mn)", "starting_structure": "a calculated one from the Alexandria database"}, "values": {"magnetic_order": "antiferromagnetic", "kind_of_order_is_decided_in_this_method": true, "net_moment_μB_per_formula_unit": 0.0, "site_moments_μB": {"Ni": [1.68, -1.68], "Mn": [3.8, -3.8], "Cl3": [0.08, -0.08]}, "list_of_orders": [{"order": "the ground state's order (spins opposed in 2/3 of the Mn–Ni pairs at 3.58 Å and none of the Ni–Ni pairs at 7.84 Å)", "energy_meV_per_magnetic_atom": -2.4}, {"order": "spins opposed in 2/3 of the Mn–Ni pairs at 3.58 Å and all of the Ni–Ni pairs at 7.84 Å", "energy_meV_per_magnetic_atom": -2.4}, {"order": "spins opposed in 1/3 of the Mn–Ni pairs at 3.58 Å and all of the Ni–Ni pairs at 7.84 Å", "energy_meV_per_magnetic_atom": -1.1}, {"order": "Mn opposed to Ni (spins opposed in all of the Mn–Ni pairs at 3.58 Å and none of the Ni–Ni pairs at 7.84 Å)", "energy_meV_per_magnetic_atom": -0.6}, {"order": "parallel spins", "energy_meV_per_magnetic_atom": 0}]}, "ground_state": {"method": "r²SCAN+U+rVV10", "program": "dft", "energy_above_hull_meV_per_atom": 65}, "notes_on_the_results": {"notes": ["By their coarse meshes of k-points, the list's energies can be several meV off.", "Spins are opposed in 2/3 of the Mn–Ni pairs at 3.58 Å. The spins form alternating (100) layers, 3.2 Å apart.", "This is the lowest state found from 12 collinear starts. The list's distances and energies, per Ni or Mn atom, are from rougher runs with fewer k-points, on the structure relaxed from parallel spins. With the full k-points, and relaxed only where that promised a gain, this state lies 2.4 meV per Ni or Mn atom below parallel spins. Relaxing this order promised next to no gain, so its structure is the one to which the parallel start relaxed. The list leaves out further states, from −1.0 up.", "The electrons with a U may settle in several states, and this is the lowest that a search found in this cell."]}}